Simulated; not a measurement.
{"material": "amorphous SiO₂/largely crystalline HfO₂ with an oxide layer of 75% Ti and 25% Te", "family": "dipole layers between amorphous silica and largely crystalline hafnia", "design": {"dopant": "Ti", "codopant": "Te", "share": 25}, "added_cations_1e14_per_cm2": {"Te": 1.81, "Ti": 5.44}, "method": "Learned potentials made this structure. NEP89 quenched the two films, and PET-MAD relaxed them, and then, with every mass set to 25 u, melted the middle of the stack at 5000 K, held it at 3200 K for 4.5 ps, cooled it to 1400 K in 9 ps and then to 100 K, and relaxed it. r²SCAN at 500 eV (PAW, Γ point, dipole correction) then relaxed it for up to 12 steps, towards 0.12 eV/Å. Atoms tagged 0 stayed where the potentials put them, and those tagged 2 moved as one body. The undoped stacks' and crystalline oxides' values were calculated beforehand in the DFT code, with the same PAW files. A threshold shift is the vacuum step of a blank, which is the same stack with a layer of HfO₂, less this stack's.", "check_against_measurements": "This method missed its check: for six elements, differences between mean shifts were 0.32 V off, where 0.25 was allowed and predicting no change gives 0.44. That supports a large change's direction, and not its size. The other quantities are unchecked. No measured shift was compared for Te. Measured with Ti alone, in other stacks: about +0.25 V for 1 nm of its oxide (Maeng et al., Applied Physics Letters 96, 082905, 2010).", "limits": "There is no silicon channel, gate metal or fixed charge, and the layer was put at the interface by hand. The potentials have no explicit long-range electrostatics. PET-MAD's energies favour large dipoles more than r²SCAN's do, so it probably exaggerates differences between layers. The slab's free faces can set its gap. The melt's height is fixed by an assumed volume for each oxide, which the added thickness mostly repeats.", "note": "This is one small glass. Its step scatters from glass to glass by 0.6 to 1.2 V, depending on the layer, so only the mean of many is a prediction. A state's shares are as the DFT code divides it among the atoms, and another division would give other shares.", "zero_of_the_shifts": "The blank only adds HfO₂ to HfO₂, which should shift nothing, yet its vacuum step lies 0.26 ± 0.05 V from that of the stack with no layer, for an unknown cause. So the zero of these shifts is unsure by about that much, and those from the blank were mostly more negative than the measured ones.", "threshold_shift_of_all_cells_V": {"mean": -0.373, "standard_error": 0.063, "cells": 126, "mean_from_the_stack_with_no_layer": -0.104}, "r2SCAN": {"vacuum_step_hafnia_less_silica_eV": -1.352, "slab_gap_eV": 3.243, "highest_filled_state_shares": {"O": 0.96, "Si": 0.03, "Hf": 0.01, "Te": 0.0, "Ti": 0.0}, "lowest_empty_state_shares": {"O": 0.34, "Si": 0.02, "Hf": 0.01, "Te": 0.23, "Ti": 0.4}, "threshold_shift_V": 0.061, "largest_force_left_eV_per_angstrom": 0.072, "dopants": {"Te": {"effective_coordination_number": 3.22, "oxygen_bond_angstrom": 1.913, "share_of_its_oxygens_on_Si": 0.14, "share_of_its_oxygens_on_Hf": 0.57}, "Ti": {"effective_coordination_number": 4.18, "oxygen_bond_angstrom": 1.859, "share_of_its_oxygens_on_Si": 0.17, "share_of_its_oxygens_on_Hf": 0.57}}, "Si_O_Si_bridges": 43, "oxygens_on_one_Si": 10, "O_O_bonds": 0}, "structure_from_the_learned_potentials": {"cell_angstrom": [10.5, 10.5, 29.0], "elements": "O Si O Si O O O Si Si Si Si O O O O O O O Si O O O O O O O O Si Si O O O Si Si Si Si O O O O O Si O Si Si O O Si O O O Si Si Si O O Si O O O O O O O O O O Si Si O O Si O O O Hf Hf O O O O Hf Hf O O Hf O O O Hf Hf O Hf O O O O O O Hf Hf Hf O Hf Hf O O O O O O O O O Hf Hf Hf O O O O Hf Hf O O O Hf O O Hf O Hf Hf O Hf O O O O Hf O O O O O O O O Te O O O O O O O Ti O O O Te O O Ti Ti Ti Ti Ti", "tags": "000111001000100001110011001000101100001100001110000111111100111110111110122111221122221221111121112222111211111111122221222222111121212122122222111111111111111111111111", "positions_angstrom": [[5.39, 8.342, 5.687], [2.246, 3.444, 5.771], [2.34, 6.485, 7.755], [0.707, 8.96, 10.982], [9.092, 5.357, 10.485], [5.947, 9.91, 12.876], [1.194, 2.421, 5.053], [0.856, 8.887, 6.269], [7.687, 4.804, 9.922], [4.861, 2.137, 6.386], [2.404, 6.354, 6.126], [0.125, 1.775, 7.378], [9.928, 9.203, 10.019], [1.341, 10.381, 5.832], [5.27, 7.155, 8.003], [6.27, 3.005, 6.397], [5.158, 4.375, 8.246], [3.133, 3.933, 9.698], [1.232, 1.49, 11.164], [5.083, 6.788, 12.436], [3.773, 2.955, 5.478], [7.704, 4.504, 8.281], [8.563, 10.139, 13.008], [0.388, 7.877, 17.148], [3.962, 6.274, 5.757], [1.108, 8.76, 7.867], [1.948, 8.198, 10.189], [6.443, 4.4, 7.25], [5.823, 9.786, 6.301], [7.312, 9.922, 5.712], [7.614, 10.258, 10.537], [1.628, 7.661, 5.531], [4.735, 5.346, 13.076], [6.205, 3.015, 11.652], [0.986, 2.712, 8.358], [5.941, 8.342, 8.858], [6.418, 5.698, 6.258], [5.719, 9.681, 7.929], [10.436, 2.176, 11.858], [0.225, 7.942, 12.21], [4.353, 1.982, 7.937], [0.433, 1.247, 5.875], [5.031, 0.62, 5.827], [8.786, 10.09, 6.265], [10.07, 9.266, 17.009], [5.33, 8.25, 10.332], [1.279, 10.393, 11.509], [1.553, 7.498, 8.769], [9.752, 8.802, 6.002], [9.444, 0.815, 5.413], [1.853, 4.984, 5.436], [2.599, 3.994, 11.225], [0.073, 5.184, 9.936], [6.14, 7.193, 11.3], [5.849, 4.334, 12.53], [2.446, 2.449, 11.712], [7.322, 9.64, 12.068], [5.14, 2.643, 10.447], [0.121, 3.906, 9.006], [8.699, 10.322, 7.88], [7.586, 8.222, 8.937], [6.587, 5.918, 10.379], [3.35, 4.816, 12.375], [0.308, 6.564, 9.177], [1.358, 1.678, 9.556], [2.088, 3.343, 7.37], [1.219, 4.913, 11.087], [8.484, 9.542, 9.328], [4.45, 3.175, 9.077], [7.497, 3.425, 10.755], [6.343, 1.898, 12.762], [5.295, 6.881, 6.401], [6.176, 9.282, 18.317], [7.743, 0.568, 23.943], [7.415, 9.318, 22.129], [4.761, 5.784, 19.704], [7.232, 0.591, 18.417], [0.798, 7.674, 20.158], [10.184, 0.573, 23.892], [4.886, 9.324, 21.933], [0.314, 10.149, 18.147], [2.145, 4.049, 18.453], [1.052, 4.068, 22.418], [2.492, 4.067, 23.944], [4.933, 7.572, 23.891], [8.888, 5.818, 23.518], [5.805, 6.229, 17.984], [7.743, 4.068, 23.947], [2.165, 2.318, 22.13], [9.812, 2.458, 19.671], [5.466, 0.812, 14.234], [5.862, 4.075, 20.355], [4.758, 4.635, 16.436], [6.177, 0.614, 20.272], [2.493, 0.567, 23.944], [2.72, 5.646, 19.538], [4.85, 9.877, 15.779], [8.783, 7.526, 19.826], [7.415, 2.319, 22.131], [3.637, 5.817, 23.519], [3.638, 9.316, 23.518], [6.302, 4.069, 22.419], [0.71, 2.405, 18.3], [7.234, 7.547, 18.472], [9.921, 9.362, 19.877], [2.165, 9.318, 22.13], [4.325, 4.132, 18.416], [3.714, 7.74, 19.494], [7.411, 8.001, 11.892], [8.849, 4.344, 19.23], [0.662, 4.091, 20.299], [3.172, 6.428, 17.039], [7.159, 0.59, 15.42], [8.526, 6.314, 17.337], [4.862, 2.36, 19.716], [1.051, 0.568, 22.419], [8.889, 2.318, 23.52], [10.184, 4.073, 23.888], [10.138, 2.325, 21.934], [6.147, 7.477, 20.275], [7.743, 7.568, 23.944], [1.052, 7.568, 22.416], [8.888, 9.318, 23.519], [2.492, 7.566, 23.942], [10.136, 9.327, 21.932], [10.136, 5.827, 21.933], [4.849, 9.288, 19.848], [8.603, 9.194, 17.785], [9.96, 9.965, 15.586], [10.116, 5.899, 19.847], [2.165, 5.816, 22.13], [2.027, 0.735, 18.672], [6.302, 7.568, 22.418], [2.863, 2.491, 19.465], [6.302, 0.567, 22.418], [2.49, 1.009, 16.575], [7.415, 5.817, 22.132], [10.184, 7.573, 23.889], [9.7, 4.36, 16.211], [3.638, 2.317, 23.52], [4.887, 2.324, 21.936], [4.933, 4.072, 23.891], [4.933, 0.57, 23.89], [4.886, 5.827, 21.934], [10.448, 6.947, 14.842], [2.755, 9.236, 17.686], [0.829, 0.492, 20.338], [8.764, 0.565, 19.862], [0.794, 6.419, 13.271], [0.7, 5.664, 18.074], [3.671, 0.317, 19.729], [10.033, 5.018, 13.12], [8.475, 2.218, 17.944], [5.736, 1.773, 18.06], [6.719, 4.125, 16.561], [9.24, 2.182, 14.399], [2.867, 2.393, 15.22], [3.361, 0.792, 14.223], [4.654, 2.787, 15.182], [2.71, 3.786, 16.502], [3.007, 9.762, 15.77], [1.444, 3.054, 14.183], [4.57, 5.52, 14.65], [8.273, 3.999, 17.346], [10.357, 3.16, 13.419], [10.117, 6.106, 16.527], [8.728, 0.461, 14.606], [2.308, 7.25, 18.264]]}, "structure_after_r2SCAN": {"cell_angstrom": [10.5, 10.5, 29.0], "elements": "O Si O Si O O O Si Si Si Si O O O O O O O Si O O O O O O O O Si Si O O O Si Si Si Si O O O O O Si O Si Si O O Si O O O Si Si Si O O Si O O O O O O O O O O Si Si O O Si O O O Hf Hf O O O O Hf Hf O O Hf O O O Hf Hf O Hf O O O O O O Hf Hf Hf O Hf Hf O O O O O O O O O Hf Hf Hf O O O O Hf Hf O O O Hf O O Hf O Hf Hf O Hf O O O O Hf O O O O O O O O Te O O O O O O O Ti O O O Te O O Ti Ti Ti Ti Ti", "tags": "000111001000100001110011001000101100001100001110000111111100111110111110122111221122221221111121112222111211111111122221222222111121212122122222111111111111111111111111", "positions_angstrom": [[5.39, 8.342, 5.687], [2.246, 3.444, 5.771], [2.34, 6.485, 7.755], [0.708, 8.966, 10.957], [9.092, 5.37, 10.469], [5.954, 9.882, 12.844], [1.194, 2.421, 5.053], [0.856, 8.887, 6.269], [7.694, 4.801, 9.917], [4.861, 2.137, 6.386], [2.404, 6.354, 6.126], [0.125, 1.775, 7.378], [9.928, 9.21, 10.0], [1.341, 10.381, 5.832], [5.27, 7.155, 8.003], [6.27, 3.005, 6.397], [5.158, 4.375, 8.246], [3.143, 3.93, 9.69], [1.227, 1.49, 11.147], [5.113, 6.772, 12.416], [3.773, 2.955, 5.478], [7.704, 4.504, 8.281], [8.568, 10.138, 12.966], [0.406, 7.821, 16.969], [3.962, 6.274, 5.757], [1.108, 8.76, 7.867], [1.956, 8.201, 10.18], [6.443, 4.4, 7.25], [5.823, 9.786, 6.301], [7.312, 9.922, 5.712], [7.604, 10.256, 10.513], [1.628, 7.661, 5.531], [4.748, 5.329, 13.033], [6.231, 2.985, 11.634], [0.986, 2.712, 8.358], [5.941, 8.342, 8.858], [6.418, 5.698, 6.258], [5.719, 9.681, 7.929], [10.411, 2.174, 11.806], [0.217, 7.924, 12.155], [4.353, 1.982, 7.937], [0.433, 1.247, 5.875], [5.031, 0.62, 5.827], [8.786, 10.09, 6.265], [10.073, 9.2, 16.822], [5.342, 8.252, 10.333], [1.266, 10.397, 11.503], [1.553, 7.498, 8.769], [9.752, 8.802, 6.002], [9.444, 0.815, 5.413], [1.853, 4.984, 5.436], [2.593, 3.999, 11.208], [0.07, 5.194, 9.918], [6.163, 7.187, 11.282], [5.848, 4.294, 12.514], [2.435, 2.455, 11.696], [7.328, 9.629, 12.038], [5.156, 2.627, 10.436], [0.121, 3.906, 9.006], [8.699, 10.322, 7.88], [7.587, 8.216, 8.926], [6.587, 5.909, 10.362], [3.351, 4.822, 12.349], [0.298, 6.575, 9.161], [1.376, 1.676, 9.541], [2.088, 3.343, 7.37], [1.231, 4.941, 11.06], [8.483, 9.539, 9.315], [4.458, 3.169, 9.076], [7.518, 3.416, 10.741], [6.402, 1.857, 12.731], [5.295, 6.881, 6.401], [6.149, 9.226, 18.1], [7.677, 0.525, 23.734], [7.349, 9.275, 21.921], [4.712, 5.748, 19.521], [7.175, 0.551, 18.102], [0.738, 7.612, 19.953], [10.118, 0.53, 23.683], [4.82, 9.281, 21.725], [0.278, 10.079, 17.982], [2.103, 4.011, 18.272], [0.986, 4.025, 22.21], [2.426, 4.024, 23.736], [4.867, 7.529, 23.683], [8.823, 5.775, 23.31], [5.764, 6.157, 17.762], [7.677, 4.025, 23.738], [2.1, 2.275, 21.922], [9.794, 2.35, 19.469], [5.476, 0.788, 14.203], [5.829, 4.03, 20.152], [4.807, 4.55, 16.323], [6.118, 0.572, 20.038], [2.427, 0.524, 23.736], [2.678, 5.597, 19.388], [4.816, 9.842, 15.686], [8.722, 7.469, 19.627], [7.349, 2.276, 21.922], [3.571, 5.774, 23.311], [3.572, 9.273, 23.31], [6.236, 4.026, 22.211], [0.682, 2.36, 18.085], [7.183, 7.489, 18.258], [9.834, 9.298, 19.68], [2.099, 9.275, 21.921], [4.279, 4.101, 18.257], [3.685, 7.698, 19.308], [7.439, 7.99, 11.865], [8.813, 4.25, 19.03], [0.62, 4.033, 20.093], [3.083, 6.367, 16.894], [7.172, 0.517, 15.463], [8.504, 6.215, 17.195], [4.83, 2.307, 19.527], [0.986, 0.525, 22.21], [8.823, 2.275, 23.311], [10.118, 4.03, 23.68], [10.072, 2.282, 21.726], [6.107, 7.432, 20.057], [7.678, 7.525, 23.735], [0.987, 7.525, 22.208], [8.822, 9.275, 23.31], [2.427, 7.523, 23.734], [10.071, 9.284, 21.724], [10.07, 5.784, 21.724], [4.821, 9.259, 19.64], [8.588, 9.08, 17.527], [10.042, 9.967, 15.425], [10.045, 5.827, 19.651], [2.099, 5.774, 21.921], [1.983, 0.693, 18.489], [6.236, 7.525, 22.21], [2.835, 2.438, 19.26], [6.236, 0.524, 22.209], [2.445, 0.954, 16.382], [7.349, 5.774, 21.924], [10.118, 7.53, 23.68], [9.744, 4.322, 16.015], [3.572, 2.274, 23.312], [4.822, 2.281, 21.727], [4.867, 4.029, 23.682], [4.868, 0.526, 23.682], [4.82, 5.784, 21.726], [10.262, 6.964, 14.692], [2.735, 9.216, 17.507], [0.735, 0.513, 20.128], [8.68, 0.474, 19.601], [0.739, 6.412, 13.219], [0.657, 5.61, 17.912], [3.606, 0.257, 19.56], [10.002, 5.009, 13.023], [8.489, 2.139, 17.709], [5.685, 1.756, 17.832], [6.759, 4.048, 16.358], [9.17, 2.184, 14.346], [2.866, 2.346, 15.058], [3.385, 0.743, 14.083], [4.674, 2.724, 15.039], [2.718, 3.704, 16.334], [2.985, 9.707, 15.618], [1.405, 3.029, 14.072], [4.575, 5.51, 14.601], [8.314, 3.918, 17.145], [10.303, 3.157, 13.362], [10.075, 6.075, 16.369], [8.726, 0.455, 14.561], [2.25, 7.2, 18.128]]}, "run_times": ["melt and quench of 2 cells with the learned potential PET-MAD, 64 runs (168 atoms): 2,744 to 5,994 s each on 4 vCPUs (AMD EPYC, Intel Xeon).", "r²SCAN relaxation, 128 runs (168 atoms): 97 to 1,153 s each on 16 vCPUs (AMD EPYC, Intel Xeon).", "HSE06 single point, 4 runs (168 atoms): 422 to 689 s each on 16 vCPUs (AMD EPYC, Intel Xeon)."]}